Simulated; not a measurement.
{"formula": "HfIr3B4", "space_group": "P6_3/m", "property": "Seebeck coefficient against doping and temperature", "of": {"carriers": "holes"}, "method": {"name": "Boltzmann equation at a constant relaxation time, on HSE06's bands with spin–orbit coupling, as our own script fitted them to its levels and r²SCAN's", "program": "The DFT code and BoltzTraP2 26.3.1", "known_error": "In our tests on five undoped semimetals at 300 K, it had the wrong sign in two, and missed the measured coefficients by 8 to 79 μV/K, while it gave another, Fe₂VAl, a false gap of about 1 eV. In later tests with the DFT code on ScAs and WSi₂, whose bands overlap by over 1 eV, it had the right signs, and missed their small coefficients by up to 7 μV/K. Our only test on a doped crystal whose bands overlap by over 0.1 eV in r²SCAN was Cu₃SbSe₄, which is really a semiconductor, and there it missed measured coefficients by up to 370 μV/K."}, "notes": ["Each mass is that of one parabolic band with as many holes and the same conductivity or Seebeck coefficient. Those are of the holes alone, and count the undoped crystal's own among them.", "The values without an axis are for grains of all orientations side by side.", "While one sign of carrier conducts, the coefficient depends on how the relaxation time changes with energy, and not on its length. The second set of values has scattering in proportion to the density of states, which in doped crystals missed measurements by more, nearly always falling short, and sometimes had the wrong sign. Among undoped semimetals it had the measured sign in CoSi, NbP, NbAs, TaAs and ScAs, but on r²SCAN's bands not in Fe₂VAl.", "Doping only moves the Fermi level in the static crystal's bands, which is crude at 10²¹ per cm³. Phonon drag and polarons are left out, and whether the crystal can be so doped or so heated isn't calculated."], "caution": "Some of these results are doubtful; see the notes after them.", "structure": {"cell": {"a": 7.577, "c": 3.509}, "sites": [["Hf", "2c", "1/3", "2/3", 0.25], ["Ir", "6h", 0.3325, 0.0762, 0.25], ["B", "2b", 0, 0, 0], ["B", "6h", 0.4483, 0.3976, 0.25]], "relaxed_in": "r²SCAN", "starting_structure": "a calculated one from the Materials Project"}, "values": {"net_doping_per_cm3": [1e+18, 1e+19, 1e+20, 1e+21], "seebeck_coefficient_microvolt_per_K": {"300 K": [8, 8, 8, 1], "600 K": [6, 6, 6, -1], "900 K": [2, 2, 1, -5]}, "seebeck_coefficient_with_scattering_by_density_of_states_microvolt_per_K": {"300 K": [30, 30, 31, 27], "600 K": [28, 29, 29, 29], "900 K": [23, 23, 23, 26]}, "seebeck_coefficient_by_axis_microvolt_per_K": {"a": {"300 K": [-1, -2, -2, -10], "600 K": [-5, -5, -6, -16], "900 K": [-11, -11, -12, -21]}, "c": {"300 K": [16, 15, 15, 9], "600 K": [14, 14, 14, 9], "900 K": [10, 10, 10, 6]}}, "conductivity_over_relaxation_time_1e18_per_ohm_m_s": {"300 K": [140, 140, 140, 150], "600 K": [140, 140, 140, 140], "900 K": [130, 130, 130, 130]}, "conductivity_over_relaxation_time_by_axis_1e18_per_ohm_m_s": {"a": {"300 K": [91, 91, 91, 88], "600 K": [84, 84, 84, 81], "900 K": [78, 78, 78, 75]}, "c": {"300 K": [240, 240, 240, 260], "600 K": [240, 240, 240, 250], "900 K": [240, 240, 240, 240]}}, "undoped_seebeck_coefficient_microvolt_per_K": {"300 K": 8, "600 K": 6, "900 K": 2}, "undoped_seebeck_coefficient_with_scattering_by_density_of_states_microvolt_per_K": {"300 K": 30, "600 K": 28, "900 K": 23}, "undoped_seebeck_coefficient_by_axis_microvolt_per_K": {"a": {"300 K": -1, "600 K": -5, "900 K": -11}, "c": {"300 K": 16, "600 K": 14, "900 K": 10}}, "undoped_conductivity_over_relaxation_time_1e18_per_ohm_m_s": {"300 K": 140, "600 K": 140, "900 K": 130}, "undoped_conductivity_over_relaxation_time_by_axis_1e18_per_ohm_m_s": {"a": {"300 K": 91, "600 K": 84, "900 K": 78}, "c": {"300 K": 240, "600 K": 240, "900 K": 240}}, "undoped_carriers_of_each_sign_per_cm3": {"300 K": 2e+21, "600 K": 2.1e+21, "900 K": 2.2e+21}, "fermi_level_below_the_valence_band_top_eV": {"300 K": [0.39, 0.39, 0.39, 0.43], "600 K": [0.4, 0.4, 0.4, 0.44], "900 K": [0.4, 0.4, 0.41, 0.45]}, "conductivity_mass_in_electron_masses": {"300 K": [0.85, 0.85, 0.85, 0.9], "600 K": [0.94, 0.94, 0.94, 0.99], "900 K": [1.0, 1.0, 1.0, 1.1]}, "seebeck_mass_in_electron_masses": {"300 K": [2.5, 2.5, 2.4, 1.7], "600 K": [1.9, 1.9, 1.9, 1.5], "900 K": [1.5, 1.5, 1.5, 1.3]}, "highest_power_factor_over_relaxation_time_1e10_W_per_m_K2_s": {"300 K": 0.95, "600 K": 0.52, "900 K": 0.034}, "doping_at_that_power_factor_per_cm3": {"300 K": 1e+17, "600 K": 1e+17, "900 K": 1e+17}, "seebeck_coefficient_at_that_power_factor_microvolt_per_K": {"300 K": 8, "600 K": 6, "900 K": 2}, "overlap_of_these_bands_eV": 0.79}, "ground_state": {"method": "r²SCAN", "program": "dft", "energy_above_hull_meV_per_atom": 20, "magnetic_order": "none"}, "notes_on_the_results": {"notes": ["The bands are r²SCAN's, corrected by a fit to HSE06's own levels at 39 k-points. Near the edges the fit misses a point that is left out of it by about 8 meV, on average.", "The bands have an overlap of 0.79 eV, against an overlap of 0.69 eV in r²SCAN with spin–orbit coupling. A narrow gap or an overlap can change much with the method, and these results with it. HSE06 was made self-consistent on a thin k-mesh, which can widen a narrow gap by about 0.05 eV.", "Within 0.3 eV of their top, the valence bands have maxima at A (one valley). Valleys with a barrier of under 15 meV between them count as one.", "BoltzTraP2 interpolated the bands from 708 k-points that symmetry leaves distinct, and misses further points in and around the overlap by about 3 meV.", "If the real crystal has a gap, even HSE06 may leave it too narrow or closed, since the structure was relaxed without one, which can move the bonds that set it.", "The undoped crystal's own electrons and holes change the coefficient by 10 μV/K or more up to 10²¹ per cm³ at 300 K, up to 10²¹ at 600 K and up to 10²¹ at 900 K, and the second set's often at heavier doping and lower temperature too. Those values, of which some even have their sign reversed, hang on the overlap, and on giving electrons and holes the same relaxation time.", "The undoped values hang on the overlap, and the coefficient above all on the assumption that electrons and holes have the same relaxation time.", "The highest power factor is sought among the dopings of 10¹⁷ to 10²¹ per cm³ that give the coefficient the carriers' own sign, and leave the Fermi level within 0.5 eV of the overlap. At 300, 600 and 900 K it is still rising at one of those limits. At 300, 600 and 900 K its coefficient is under 100 μV/K in size, so the carriers' own conduction of heat would leave a poor thermoelectric."]}, "run_times": {"this_property": ["r²SCAN+SOC single point with band energies, 14 runs (16 atoms, 432 k-points): from 30 s (bands at 9 k-points) to 68 s (bands at 52 k-points) on 16 vCPUs (AMD EPYC), summing to 12 min.", "Gaussian-process model of a hybrid's correction to the bands, 3 runs: 2 to 3 s each on 4 vCPUs (AMD EPYC), summing to 7 s.", "HSE06+SOC single point with band energies, 5 runs (16 atoms, 45 k-points, bands at 6 k-points, light settings): 3.8 to 5.1 min each on 32 vCPUs (AMD EPYC), summing to 24 min.", "BoltzTraP2, band interpolation and Boltzmann transport (16 atoms, 10 bands, 708 irreducible k-points): 46 s on 4 vCPUs (AMD EPYC).", "BoltzTraP2, band interpolation and search for valleys (16 atoms, 10 bands, 708 irreducible k-points): 34 s on 4 vCPUs (AMD EPYC).", "Together these used 16 vCPU-hours."]}}